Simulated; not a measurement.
{"formula": "TiP2S6", "space_group": "R3", "property": "electronic permittivity and Born charges", "method": {"name": "HSE06 perturbation theory, with the ions held, on the structure from r²SCAN+rVV10", "program": "dft", "known_error": "In our tests of HSE06 on 19 crystals without moments, the electronic permittivity was typically 2% from the measured one, and at worst 35% too low."}, "notes": ["The indices and the reflectance, at normal incidence, hold well below the gap and above the vibrations, and the polarisability is by Clausius and Mossotti's relation. A single permittivity is a mean over directions, and the single index and the reflectance follow from the mean electronic permittivity. The principal indices are listed lowest first, and the birefringence is their spread.", "Tensors have x along a and y in the plane of a and b, and a Born tensor is that of the atom at its site's listed position, with a row for each direction of the field. An element's sites are numbered in the structure's order.", "The structure's stability wasn't tested in HSE06.", "The remaining notes are on the crystal's structure and ground state.", "The gap in r²SCAN+rVV10 is typically 20 to 30% too narrow, by our tests."], "caution": "Some of these results are doubtful; see the notes after them.", "structure": {"cell": {"a": 6.004, "c": 19.084}, "sites": [["Ti", "3a", 0, 0, 0], ["P", "3a", 0, 0, 0.2764], ["P", "3a", 0, 0, 0.3897], ["S", "9b", 0.0105, 0.3701, 0.7501], ["S", "9b", 0.0117, 0.6396, 0.5829]], "relaxed_in": "r²SCAN+rVV10", "starting_structure": "a calculated one from the Alexandria database"}, "values": {"electronic_permittivity": 6.64, "refractive_index": 2.58, "principal_refractive_indices": [2.185, 2.752, 2.752], "birefringence": 0.567, "reflectance_below_the_gap": 0.194, "electronic_polarisability_Å3_per_formula_unit": 31.0, "electronic_permittivity_tensor": [[7.57, 0, 0], [0, 7.57, 0], [0, 0, 4.78]], "born_charges_e": [{"site": "Ti", "mean": 4.15, "tensor": [[4.7, -0.03, 0], [0.03, 4.7, 0], [0, 0, 3.05]]}, {"site": "P1", "mean": 2.58, "tensor": [[3.58, 1.4, 0], [-1.4, 3.58, 0], [0, 0, 0.56]]}, {"site": "P2", "mean": 2.55, "tensor": [[3.62, -1.38, 0], [1.38, 3.62, 0], [0, 0, 0.43]]}, {"site": "S1", "mean": -1.54, "tensor": [[-2.35, -0.91, 0.59], [-1.07, -1.62, 0.61], [0.19, 0.35, -0.66]]}, {"site": "S2", "mean": -1.55, "tensor": [[-2.65, -0.88, -0.86], [-0.73, -1.31, -0.26], [-0.4, 0.01, -0.69]]}]}, "ground_state": {"method": "r²SCAN+rVV10", "program": "dft", "energy_above_hull_meV_per_atom": 0, "magnetic_order": "none"}, "notes_on_the_results": {"notes": ["Where the gap without exact exchange is narrow or closed, as it is here, HSE06's electronic permittivity can be far off."]}, "run_times": {"this_property": ["HSE06 single point (9 atoms, 25 k-points): 13 s on 16 vCPUs (Intel Xeon).", "HSE06 DFPT permittivity and Born charges with their ground state (9 atoms, 25 k-points, further k-points of its own for the field's response): 56 s on 16 vCPUs (Intel Xeon).", "Together these used 18 vCPU-minutes."]}}